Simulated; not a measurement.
{"formula": "TaSiSe", "space_group": "P4/nmm", "property": "electric field gradients and quadrupole couplings", "method": {"name": "r²SCAN+rVV10", "program": "dft", "known_error": "In our tests on 74 crystals, 83 quadrupole couplings of various elements lay typically 10% from the measured ones, and within 25% four times in five, though small ones can be far off."}, "notes": ["The gradients are for atoms at rest. Vzz is the tensor's principal value of largest size. A coupling is the size of eQVzz/h, for the isotope's tabulated quadrupole moment Q (Stone, IAEA, INDC(NDS)-0833, 2021).", "Spin–orbit coupling is left out, which can move the gradients at and beside Ta. In our tests it moved some heavy elements' by next to nothing, and Bi's in Bi₂Se₃ by over half."], "caution": "Some of these results are doubtful; see the notes after them.", "values": {"sites": {"Ta": {"Vzz_1e21_V_per_m2": -0.95, "asymmetry": 0.0, "Vzz_axis": "along c", "isotope": "181Ta", "quadrupole_coupling_size_MHz": 73.0, "highest_NQR_line_MHz": 15.6}, "Si": {"Vzz_1e21_V_per_m2": -3.82, "asymmetry": 0.0}, "Se": {"Vzz_1e21_V_per_m2": -1.19, "asymmetry": 0.0}}}, "structure": {"origin_choice": 2, "cell": {"a": 3.408, "c": 9.521}, "sites": [["Ta", "2c", 0.25, 0.25, 0.2078], ["Si", "2a", 0.75, 0.25, 0], ["Se", "2c", 0.25, 0.25, 0.6604]], "relaxed_in": "r²SCAN+rVV10", "starting_structure": "a calculated one from the Alexandria database"}, "ground_state": {"method": "r²SCAN+rVV10", "program": "dft", "energy_above_hull_meV_per_atom": 70, "magnetic_order": "none"}, "notes_on_the_results": {"notes": ["By Löwdin's projections, Ta's d orbitals hold 4.12 electrons, and dxy + dx²−y² − (dxz + dyz)/2 − dz² is −0.12, with z along the axis of Vzz. These counts move charge from anions to cations, so they compare only between sites with like neighbours, and to about 0.03 electron. A positive imbalance makes Vzz more positive, but uneven p orbitals, which aren't counted, often outweigh it.", "At Si and Se, a coarser mesh of k-points may change the gradient by up to a quarter, or by 0.04 × 10²¹ V/m² where it is small."]}, "run_times": {"this_property": ["r²SCAN+rVV10 single point with electric field gradients (6 atoms, 3,468 k-points): 10 s on 16 vCPUs (AMD EPYC).", "r²SCAN+rVV10 single point with electric field gradients (6 atoms, 1,690 k-points): 17 s on 4 vCPUs (AMD EPYC).", "r²SCAN+rVV10 single point (6 atoms, 800 k-points): 18 s on 4 vCPUs (AMD EPYC).", "Together these used 5.0 vCPU-minutes."]}}